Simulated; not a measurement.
{"formula": "ZrPt5Ga", "space_group": "P4/mmm", "property": "orbital make-up of the electronic states", "method": {"name": "r²SCAN, with Löwdin's projections of the states", "program": "our DFT code", "known_error": "In our tests on 61 crystals, our DFT code and VASP agreed within 0.05 eV on a centre and 1 point on a share nine times in ten, but another choice of orbitals often changes a share by 10 to 60% of itself, and typically moves a centre by 0.1 eV, or by 0.3 for an early metal's d and 0.7 for a metal's p."}, "notes": ["Our DFT code projects the states on free atoms' orbitals, made orthogonal by Löwdin's method, and our own script averages over energy, so counts and shares are approximate.", "A shell's centre is the mean energy of the middle 80% of its filled states, over all its element's atoms, and its marks are the means around their 10% and 90% points. Its count includes its share of the bonds, so a formally empty shell has one too.", "Energies are from the Fermi level, and states are counted down to −12 eV, or −17 for Zr 4d, Ga 4s and Ga 4p. A shell may have gaps between its marks, so its centre is a mean and needn't be a level. Weight in a distant band can pull a mark far out, and the centre too.", "Densities of states are of both spins, and are converged to about 5%, except beside narrow peaks and in dips. Those at the Fermi level are averaged over about 0.1 eV, so beside a steep edge they take in its tail.", "The rest of the states lies in shells that aren't named, such as most elements' outer s, or in no orbital, as between the atoms. Most metals' empty p shells aren't projected on, so their neighbours' counts and shares take in part of that weight.", "These states are calculated without spin–orbit coupling, which would split Pt 5d."], "values": {"filled_shells": {"Zr 4d": {"electrons_per_atom": 2.9, "centre_eV": -3.53, "lower_mark_eV": -5.9, "upper_mark_eV": -0.9}, "Pt 5d": {"electrons_per_atom": 9.0, "centre_eV": -3.26, "lower_mark_eV": -5.5, "upper_mark_eV": -1.1}, "Ga 4s": {"electrons_per_atom": 1.2, "centre_eV": -7.45, "lower_mark_eV": -9.4, "upper_mark_eV": -2.3}, "Ga 4p": {"electrons_per_atom": 2.4, "centre_eV": -3.9, "lower_mark_eV": -6.9, "upper_mark_eV": -1.0}}, "states_at_the_fermi_level_per_eV_per_atom": 0.27, "mean_states_per_eV_per_atom_in_ranges_from_the_fermi_level": {"−1.5 to 0 eV": 0.77, "−0.3 to 0 eV": 0.39, "0 to 0.3 eV": 0.21, "0 to 1.5 eV": 0.18}, "shares_at_the_fermi_level_percent": {"Pt 5d": 64, "Zr 4d": 9, "Ga 4p": 7, "Ga 4s": 1, "the rest": 19}, "states_at_the_fermi_level_per_eV_per_atom_of_its_element": {"Zr 4d": 0.17, "Pt 5d": 0.24, "Ga 4s": 0.024, "Ga 4p": 0.13}}, "structure": {"cell": {"a": 4.005, "c": 7.139}, "sites": [["Zr", "1a", 0, 0, 0], ["Pt", "1c", 0.5, 0.5, 0], ["Pt", "4i", 0, 0.5, 0.2808], ["Ga", "1d", 0.5, 0.5, 0.5]], "relaxed_in": "r²SCAN", "starting_structure": "a calculated one from the Alexandria database"}, "ground_state": {"method": "r²SCAN", "program": "our DFT code", "energy_above_hull_meV_per_atom": 0, "magnetic_order": "none"}, "notes_on_the_results": {"notes": ["Within 1.5 eV of the Fermi level the density of states, per eV and atom and averaged over about 0.1 eV, is highest (1.10) at −1.20 eV. Within 1.5 eV of the Fermi level it is lowest (0.058) at +0.80 eV."]}, "run_times": {"this_property": ["Our DFT code, r²SCAN single point with density of states (7 atoms, 405 k-points, 2,304-point k-mesh for the density of states): 40 s on 4 vCPUs (AMD EPYC)."]}}